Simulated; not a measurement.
{"formula": "BaCu2S2", "space_group": "Pnma", "property": "surface energy and band edges", "of": {"face": "(2 1 0)", "termination": "Cu, with Cu at 0.16 Å and Ba at 0.44 Å beneath it as cut"}, "method": {"name": "r²SCAN on a slab, with HSE06 for the band edges that are marked so", "program": "dft", "known_error": "In our tests on ten faces, ionisation energies were on average 0.4 eV off in HSE06 and 0.8 in r²SCAN, and up to 1.1 and 1.7 too low (MgO), and seven faces' affinities 0.3 and 0.4 eV off on average, and up to 0.9 and 1.2; the surface energy is untested."}, "notes": ["The slab is bare and stoichiometric. A learned potential (PET-OMat) chose its cut and starting positions, from which r²SCAN relaxed it, with its middle held. A reconstruction may have been missed.", "The remaining notes are on the crystal's structure and ground state.", "A real form can lie above another if it is made at high pressure or temperature. DFT can also misrank two forms, as r²SCAN puts rutile above anatase, and hcp Co above bcc.", "r²SCAN puts Cu's and Ag's filled d levels too high, so such a compound's gap is typically 0.6 to 1.1 eV too narrow, and can close."], "structure": {"cell": {"a": 9.238, "b": 4.026, "c": 10.356}, "sites": [["Ba", "4c", 0.2394, 0.25, 0.1759], ["Cu", "4c", 0.0567, 0.25, 0.8858], ["Cu", "4c", 0.0828, 0.25, 0.4561], ["S", "4c", 0.3433, 0.25, 0.4586], ["S", "4c", 0.4814, 0.25, 0.8332]], "relaxed_in": "r²SCAN", "starting_structure": "a measured one from the Crystallography Open Database", "slab": {"atoms": 120, "thickness_A": 18.2, "surface_cell": {"a": 10.36, "b": 12.25, "gamma": 90.0}}}, "values": {"surface_energy_J_per_m2": 0.52, "ionisation_energy_eV": 3.69, "electron_affinity_eV": 2.36, "ionisation_energy_hse06_eV": 4.26, "electron_affinity_hse06_eV": 2.19, "gap_at_face_eV": 1.33, "tensile_surface_stress_averaged_over_directions_N_per_m": 0.1, "outer_atoms_move_out_from_slab_middle_A": {"Cu": -0.73}}, "ground_state": {"method": "r²SCAN", "program": "dft", "energy_above_hull_meV_per_atom": 9, "magnetic_order": "none"}, "notes_on_the_results": {"notes": ["The cut breaks 9.5 Ba–S (3.11 to 3.30 Å) and 9.5 Cu–S (2.34 to 2.45 Å) bonds per nm², besides 1.6 Cu–Cu (2.69 Å) contacts, for the two new faces together.", "Another cut of this face gives 0.57 J/m².", "The remaining notes are on the crystal's structure and ground state.", "The crystal lies 9 meV per atom above another structure of this formula, one from our own calculations in space group P2_1/c."]}, "run_times": {"this_property": ["The learned potential PET-OMat, first guess at the structure, which DFT may not use (20 atoms): 8 s on 4 vCPUs (AMD EPYC).", "The learned potential PET-OMat, screening and relaxations of candidate slabs, 3 runs (at most 128 atoms): from 55 s (1 face) to 8.8 min (13 faces) on 16 vCPUs (AMD EPYC), summing to 11 min.", "r²SCAN relaxation in a fixed cell, 2 runs (80 atoms, 4 k-points, cell with vacuum, 5 steps): 5 s each on one H100 GPU.", "r²SCAN relaxation in a fixed cell (20 atoms, 8 k-points, cell with vacuum, 5 steps): 41 s on 4 vCPUs (Intel Xeon 6975P-C).", "r²SCAN single point, 5 runs: from 19 s (20 atoms, 32 k-points) to 4.7 min (80 atoms, 4 k-points, cell with vacuum) on 4 vCPUs (Intel Xeon), summing to 8.3 min.", "r²SCAN relaxation in a fixed cell, 6 runs (cell with vacuum): from 15 s (20 atoms, 8 k-points, 5 steps) to 2.5 min (120 atoms, 4 k-points, 6 steps) on 16 vCPUs (AMD EPYC), summing to 7.2 min.", "r²SCAN single point, 7 runs (cell with vacuum): from 17 s (40 atoms, 15 k-points) to 70 s (120 atoms, 4 k-points) on 16 vCPUs (AMD EPYC), summing to 4.5 min.", "r²SCAN single point, 5 runs: from 16 s (20 atoms, 6 k-points, cell with vacuum) to 47 s (40 atoms, 8 k-points, cell with vacuum) on 4 vCPUs (AMD EPYC), summing to 2.3 min.", "r²SCAN single point with band energies, 4 runs (cell with vacuum): from 38 s (40 atoms, 15 k-points, bands at 21 k-points) to 4.2 min (120 atoms, 4 k-points, bands at 12 k-points) on 16 vCPUs (AMD EPYC), summing to 10 min.", "r²SCAN single point with band energies, 2 runs (20 atoms, bands at 1 k-point): 18 s (20 k-points) and 25 s (63 k-points) on 4 vCPUs (AMD EPYC).", "HSE06 single point with band energies (20 atoms, 63 k-points, bands at 2 k-points): 83 s on 16 vCPUs (AMD EPYC).", "HSE06 single point, 4 runs (cell with vacuum): from 24 s (20 atoms, 6 k-points) to 3.3 min (80 atoms, 2 k-points) on 16 vCPUs (AMD EPYC), summing to 8.4 min.", "Together these used 12 vCPU-hours and 10 s of an H100.", "These runs were for 5 cuts of its faces together."]}}